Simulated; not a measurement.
{"formula": "YScAu4Al2", "space_group": "R-3m", "property": "Bader charges", "method": {"name": "r²SCAN, with Bader's analysis of the density", "program": "our DFT code", "known_error": "In our tests on over 100 crystals, our DFT code's and VASP's mean charges of an element differed by 0.01 e in the median, and by about 0.3 e at most, in perchlorates, where our DFT code's match a calculation with all the electrons."}, "notes": ["Sites are numbered by element in the order of the structure's list, and are given only where an element's atoms differ by 0.05 e or more.", "A Bader charge is not an oxidation state: in a salt it's usually smaller, and in an alloy it also counts how the atoms share the space.", "Our own script averages the atoms' charges, and gives any maximum of the density on a bond between two like atoms of a non-metal or metalloid to those atoms.", "Electrons between the atoms, as in an electride, count as an atom's unless the density has a maximum there.", "The values leave out spin–orbit coupling."], "structure": {"cell": {"a": 4.565, "c": 24.975}, "sites": [["Y", "3a", 0, 0, 0], ["Sc", "3b", 0, 0, 0.5], ["Au", "6c", 0, 0, 0.1233], ["Au", "6c", 0, 0, 0.3901], ["Al", "6c", 0, 0, 0.2434]], "relaxed_in": "r²SCAN", "starting_structure": "a calculated one from the Alexandria database"}, "values": {"mean_charges_e": {"Y": 1.8, "Sc": 1.65, "Au": -1.58, "Al": 1.43}, "charges_of_unlike_sites_e": {"Au1": -1.52, "Au2": -1.63}, "mean_basin_volumes_Å3": {"Y": 14.6, "Sc": 10.1, "Au": 26.3, "Al": 10.2}}, "ground_state": {"method": "r²SCAN", "program": "our DFT code", "energy_above_hull_meV_per_atom": 71, "magnetic_order": "none"}, "run_times": {"this_property": ["Our DFT code, r²SCAN single point with Bader charges (8 atoms, 722 k-points): 26 s on 4 vCPUs (Intel Xeon)."]}}